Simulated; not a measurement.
{"formula": "Ca3Au5", "space_group": "P-62m", "property": "electric field gradients and quadrupole couplings", "method": {"name": "r²SCAN", "program": "dft", "known_error": "These runs use's own PAW data, which differ from the ground state's."}, "notes": ["The gradients are for atoms at rest. Vzz is the tensor's principal value of largest size. A coupling is the size of eQVzz/h, for the isotope's tabulated quadrupole moment Q (Stone, IAEA, INDC(NDS)-0833, 2021). A site's number counts its element's sites in the structure's order.", "Spin–orbit coupling is left out, which can move the gradients at and beside Au. In our tests it moved some heavy elements' by next to nothing, and Bi's in Bi₂Se₃ by over half."], "caution": "Some of these results are doubtful; see the notes after them.", "structure": {"cell": {"a": 7.27, "c": 3.979}, "sites": [["Ca", "3f", 0.3752, 0, 0], ["Au", "2d", "1/3", "2/3", 0.5], ["Au", "3g", 0.7677, 0, 0.5]], "relaxed_in": "r²SCAN", "starting_structure": "a calculated one, made by putting other elements into a structure from the Materials Project or the Crystallography Open Database and relaxing it with the learned potential PET-OMat"}, "values": {"sites": {"Ca": {"Vzz_1e21_V_per_m2": 1.65, "asymmetry": 0.85, "isotope": "43Ca", "quadrupole_coupling_size_MHz": 1.63, "highest_NQR_line_MHz": 0.322}, "Au1": {"Vzz_1e21_V_per_m2": 27.1, "asymmetry": 0.0, "Vzz_axis": "along c", "isotope": "197Au", "quadrupole_coupling_size_MHz": 358, "highest_NQR_line_MHz": 179}, "Au2": {"Vzz_1e21_V_per_m2": 27.3, "asymmetry": 0.62, "Vzz_axis": "along c", "isotope": "197Au", "quadrupole_coupling_size_MHz": 361, "highest_NQR_line_MHz": 192}}}, "ground_state": {"method": "r²SCAN", "program": "dft", "energy_above_hull_meV_per_atom": 0, "magnetic_order": "none"}, "notes_on_the_results": {"notes": ["By Löwdin's projections in the DFT code, Au1's d orbitals hold 9.71 electrons, and dxy + dx²−y² − (dxz + dyz)/2 − dz² is +0.01, with z along the axis of Vzz; Au2's d orbitals hold 9.74 electrons, and dxy + dx²−y² − (dxz + dyz)/2 − dz² is −0.02, with z along the axis of Vzz. These counts move charge from anions to cations, so they compare only between sites with like neighbours, and to about 0.03 electron. A positive imbalance makes Vzz more positive, but uneven p orbitals, which aren't counted, often outweigh it.", "The gradient at Au1 and Au2 is less sure than the known error says. Those of linear gold(I) were 11 to 38% too small, and those of square-planar gold(III) up to 1.9 mm/s off, most of all where the measured one is near zero.", "At Ca, a coarser mesh of k-points may change the gradient by up to a quarter, or by 0.04 × 10²¹ V/m² where it is small.", "Where the asymmetry is near 1, Vzz's sign and axis say little."]}, "run_times": {"this_property": ["r²SCAN single point with electric field gradients (8 atoms, 3,024 k-points): 2.2 min on 4 vCPUs (Intel Xeon).", "r²SCAN single point with electric field gradients on a coarser k-mesh as a check (8 atoms, 1,296 k-points): 58 s on 4 vCPUs (Intel Xeon).", "r²SCAN single point (8 atoms, 637 k-points): 24 s on 4 vCPUs (AMD EPYC).", "Together these used 14 vCPU-minutes."]}}